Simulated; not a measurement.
{"material": "amorphous SiO₂/largely crystalline HfO₂ with an oxide layer of 75% Mg and 25% Ge", "family": "dipole layers between amorphous silica and largely crystalline hafnia", "design": {"dopant": "Ge", "codopant": "Mg", "share": 75}, "added_cations_1e14_per_cm2": {"Ge": 1.81, "Mg": 5.44}, "method": "Learned potentials made this structure. NEP89 quenched the two films, and PET-MAD relaxed them, and then, with every mass set to 25 u, melted the middle of the stack at 5000 K, held it at 3200 K for 4.5 ps, cooled it to 1400 K in 9 ps and then to 100 K, and relaxed it. r²SCAN at 500 eV (PAW, Γ point, dipole correction) then relaxed it for up to 12 steps, towards 0.12 eV/Å. Atoms tagged 0 stayed where the potentials put them, and those tagged 2 moved as one body. The undoped stacks' and crystalline oxides' values were calculated beforehand in the DFT code, with the same PAW files. A threshold shift is the vacuum step of a blank, which is the same stack with a layer of HfO₂, less this stack's.", "check_against_measurements": "This method missed its check: for six elements, differences between mean shifts were 0.32 V off, where 0.25 was allowed and predicting no change gives 0.44. That supports a large change's direction, and not its size. The other quantities are unchecked. No measured shift was compared for Ge.", "limits": "There is no silicon channel, gate metal or fixed charge, and the layer was put at the interface by hand. The potentials have no explicit long-range electrostatics. PET-MAD's energies favour large dipoles more than r²SCAN's do, so it probably exaggerates differences between layers. The slab's free faces can set its gap. The melt's height is fixed by an assumed volume for each oxide, which the added thickness mostly repeats.", "note": "This is one small glass. Its step scatters from glass to glass by 0.6 to 1.2 V, depending on the layer, so only the mean of many is a prediction. A state's shares are as the DFT code divides it among the atoms, and another division would give other shares.", "zero_of_the_shifts": "The blank only adds HfO₂ to HfO₂, which should shift nothing, yet its vacuum step lies 0.26 ± 0.05 V from that of the stack with no layer, for an unknown cause. So the zero of these shifts is unsure by about that much, and those from the blank were mostly more negative than the measured ones.", "threshold_shift_of_all_cells_V": {"mean": -0.305, "standard_error": 0.086, "cells": 127, "mean_from_the_stack_with_no_layer": -0.042}, "r2SCAN": {"vacuum_step_hafnia_less_silica_eV": -0.106, "slab_gap_eV": 4.056, "highest_filled_state_shares": {"O": 0.95, "Si": 0.0, "Hf": 0.05, "Mg": 0.0, "Ge": 0.0}, "lowest_empty_state_shares": {"O": 0.6, "Si": 0.11, "Hf": 0.15, "Mg": 0.07, "Ge": 0.08}, "threshold_shift_V": -0.668, "largest_force_left_eV_per_angstrom": 0.053, "dopants": {"Ge": {"effective_coordination_number": 4.1, "oxygen_bond_angstrom": 1.771, "share_of_its_oxygens_on_Si": 0.5, "share_of_its_oxygens_on_Hf": 0.38}, "Mg": {"effective_coordination_number": 4.56, "oxygen_bond_angstrom": 2.052, "share_of_its_oxygens_on_Si": 0.43, "share_of_its_oxygens_on_Hf": 0.76}}, "Si_O_Si_bridges": 40, "oxygens_on_one_Si": 16, "O_O_bonds": 0}, "structure_from_the_learned_potentials": {"cell_angstrom": [10.5, 10.5, 28.0], "elements": "O O O O O O Si O O O O Si O Si O O O O O O Si Si O O O Si O O Si Si O O Si O O O Si Si O O O Si O Si O Si O O O O O Si Si Si O O Si Si O Si O Si O Si O O O Si O O O Si O O O Hf O O O Hf Hf Hf O O O Hf Hf O O O O O O O O O O O Hf O O Hf O Hf O Hf O O Hf Hf O O Hf O O Hf Hf Hf O O O O O Hf Hf Hf O O O O O O Hf O O O Hf Hf O O Hf Hf O O Mg O O O Mg Ge Mg Mg Mg O O O Mg O O Ge O O", "tags": "100011010110110101000100011010111101001101001011100110001101101100100010121122221211212212122221111112212112212121122112222121111212211211122212111111111111111111", "positions_angstrom": [[0.647, 5.228, 12.649], [0.661, 9.747, 8.07], [6.392, 0.08, 5.805], [7.056, 6.276, 7.695], [9.068, 9.313, 17.268], [7.086, 4.351, 10.028], [3.548, 4.322, 8.317], [9.567, 1.07, 12.114], [1.014, 5.761, 5.447], [1.752, 9.056, 10.405], [4.854, 4.295, 14.412], [2.032, 4.522, 5.746], [2.4, 3.435, 14.273], [7.643, 9.072, 9.524], [0.21, 8.219, 5.952], [8.797, 2.069, 9.382], [8.786, 9.761, 6.795], [3.816, 5.09, 9.717], [6.623, 9.384, 8.219], [3.448, 2.837, 8.964], [7.683, 5.137, 8.626], [3.367, 4.72, 13.905], [4.848, 4.446, 7.347], [6.923, 8.059, 5.87], [3.56, 4.6, 5.094], [9.899, 6.874, 9.248], [4.12, 2.754, 11.349], [0.083, 6.417, 7.858], [1.519, 10.242, 9.331], [8.781, 2.547, 7.819], [9.061, 8.269, 9.168], [1.749, 3.948, 10.693], [2.612, 9.167, 11.787], [4.037, 8.445, 11.551], [0.452, 0.403, 5.692], [10.41, 9.058, 15.017], [10.4, 6.648, 6.248], [6.131, 1.59, 6.372], [9.67, 3.965, 10.918], [6.077, 8.674, 13.205], [1.228, 3.154, 5.297], [0.509, 4.888, 11.083], [7.602, 1.926, 6.932], [0.953, 1.858, 6.258], [0.479, 6.363, 10.357], [5.069, 4.354, 5.741], [8.668, 5.942, 9.604], [6.603, 8.394, 10.583], [7.453, 3.25, 12.477], [2.431, 1.623, 6.867], [10.278, 2.245, 7.312], [3.878, 9.447, 16.23], [9.436, 0.994, 10.48], [3.51, 1.493, 8.06], [5.62, 2.829, 5.42], [5.017, 1.381, 7.526], [5.581, 8.977, 11.719], [8.113, 4.24, 11.377], [8.871, 6.285, 5.762], [3.345, 4.144, 10.999], [2.791, 0.292, 12.119], [7.275, 6.494, 6.103], [8.489, 5.437, 12.636], [9.856, 5.272, 13.614], [2.263, 4.556, 7.358], [8.531, 4.134, 7.687], [8.324, 10.329, 10.244], [10.399, 9.663, 6.624], [6.222, 5.468, 5.348], [3.064, 0.186, 8.869], [3.525, 5.045, 12.313], [7.186, 9.444, 6.684], [3.934, 6.882, 19.271], [3.986, 10.425, 22.894], [6.554, 9.603, 18.233], [9.288, 7.944, 18.708], [9.222, 2.778, 20.892], [7.482, 7.985, 22.848], [7.488, 10.428, 22.896], [5.733, 4.026, 22.476], [5.646, 2.634, 18.749], [7.484, 1.368, 21.371], [1.754, 1.375, 16.774], [7.498, 1.688, 19.318], [3.983, 2.732, 22.843], [0.348, 10.308, 16.599], [3.988, 6.612, 21.37], [9.235, 0.248, 21.082], [6.029, 6.902, 17.018], [3.982, 5.176, 22.902], [1.584, 6.979, 16.865], [2.228, 2.772, 20.891], [0.488, 5.172, 22.906], [9.23, 8.026, 20.891], [5.737, 0.249, 21.079], [6.312, 4.442, 18.467], [9.813, 3.848, 14.456], [6.473, 1.835, 17.157], [2.333, 2.445, 18.322], [7.517, 7.043, 19.237], [6.972, 3.892, 15.676], [5.737, 9.277, 22.468], [5.731, 2.776, 20.888], [0.947, 2.872, 15.425], [7.483, 5.177, 22.906], [9.236, 2.481, 18.722], [4.157, 2.955, 17.139], [0.478, 2.73, 22.847], [9.232, 4.027, 22.481], [5.666, 7.953, 18.74], [5.736, 5.496, 21.086], [3.933, 1.607, 19.28], [7.485, 6.616, 21.376], [3.861, 8.93, 17.789], [9.078, 6.672, 17.12], [2.238, 9.274, 22.469], [0.489, 6.61, 21.374], [7.498, 0.144, 16.787], [2.303, 9.441, 15.768], [2.244, 8.021, 20.884], [7.477, 2.734, 22.849], [3.992, 7.983, 22.842], [9.236, 5.5, 21.094], [2.206, 7.832, 18.6], [3.984, 1.363, 21.369], [5.399, 2.503, 15.556], [0.847, 9.303, 18.342], [7.2, 9.019, 15.473], [0.566, 1.801, 19.221], [0.493, 7.98, 22.84], [7.212, 6.427, 14.847], [2.236, 5.494, 21.084], [9.236, 9.279, 22.474], [9.097, 4.236, 17.878], [10.195, 6.522, 14.586], [0.486, 10.421, 22.899], [7.424, 5.24, 17.084], [1.556, 7.594, 14.904], [1.281, 3.871, 17.226], [2.233, 0.246, 21.08], [0.484, 1.362, 21.373], [2.234, 4.026, 22.476], [7.343, 1.145, 14.873], [5.737, 8.025, 20.884], [8.677, 2.059, 13.681], [9.337, 1.254, 17.111], [4.848, 1.496, 13.784], [1.659, 8.694, 13.014], [6.78, 4.726, 13.879], [6.077, 7.652, 15.342], [0.216, 5.516, 17.527], [8.895, 7.819, 15.46], [0.336, 10.323, 13.358], [5.511, 0.136, 11.548], [4.892, 0.152, 15.923], [0.511, 0.814, 10.011], [6.067, 10.366, 14.18], [2.713, 6.06, 14.502], [0.425, 6.732, 19.201], [4.286, 1.254, 12.172], [4.401, 8.172, 15.278], [0.136, 1.196, 14.725]]}, "structure_after_r2SCAN": {"cell_angstrom": [10.5, 10.5, 28.0], "elements": "O O O O O O Si O O O O Si O Si O O O O O O Si Si O O O Si O O Si Si O O Si O O O Si Si O O O Si O Si O Si O O O O O Si Si Si O O Si Si O Si O Si O Si O O O Si O O O Si O O O Hf O O O Hf Hf Hf O O O Hf Hf O O O O O O O O O O O Hf O O Hf O Hf O Hf O O Hf Hf O O Hf O O Hf Hf Hf O O O O O Hf Hf Hf O O O O O O Hf O O O Hf Hf O O Hf Hf O O Mg O O O Mg Ge Mg Mg Mg O O O Mg O O Ge O O", "tags": "100011010110110101000100011010111101001101001011100110001101101100100010121122221211212212122221111112212112212121122112222121111212211211122212111111111111111111", "positions_angstrom": [[0.572, 5.532, 12.658], [0.661, 9.747, 8.07], [6.392, 0.08, 5.805], [7.056, 6.276, 7.695], [8.951, 10.025, 17.274], [7.04, 4.459, 10.026], [3.548, 4.322, 8.317], [9.502, 1.306, 12.073], [1.014, 5.761, 5.447], [1.729, 9.196, 10.452], [4.735, 4.854, 14.271], [2.032, 4.522, 5.746], [2.309, 3.972, 14.254], [7.629, 9.158, 9.546], [0.21, 8.219, 5.952], [8.773, 2.176, 9.39], [8.786, 9.761, 6.795], [3.732, 5.24, 9.62], [6.623, 9.384, 8.219], [3.448, 2.837, 8.964], [7.683, 5.137, 8.626], [3.23, 5.272, 13.829], [4.848, 4.446, 7.347], [6.923, 8.059, 5.87], [3.56, 4.6, 5.094], [9.881, 6.933, 9.226], [4.176, 3.197, 11.332], [0.083, 6.417, 7.858], [1.496, 10.312, 9.321], [8.781, 2.547, 7.819], [8.999, 8.296, 9.165], [1.704, 4.12, 10.754], [2.59, 9.542, 11.793], [4.016, 8.8, 11.639], [0.452, 0.403, 5.692], [10.256, 9.61, 14.977], [10.4, 6.648, 6.248], [6.131, 1.59, 6.372], [9.632, 4.123, 11.02], [6.05, 9.176, 13.228], [1.228, 3.154, 5.297], [0.463, 5.066, 11.128], [7.602, 1.926, 6.932], [0.953, 1.858, 6.258], [0.46, 6.511, 10.347], [5.069, 4.354, 5.741], [8.685, 5.953, 9.58], [6.558, 8.626, 10.655], [7.4, 3.638, 12.547], [2.431, 1.623, 6.867], [10.278, 2.245, 7.312], [3.704, 10.074, 16.112], [9.428, 1.116, 10.464], [3.51, 1.493, 8.06], [5.62, 2.829, 5.42], [5.017, 1.381, 7.526], [5.551, 9.359, 11.719], [8.075, 4.521, 11.382], [8.871, 6.285, 5.762], [3.275, 4.489, 11.007], [2.798, 0.685, 11.934], [7.275, 6.494, 6.103], [8.424, 5.851, 12.504], [9.749, 5.762, 13.553], [2.263, 4.556, 7.358], [8.531, 4.134, 7.687], [8.37, 10.409, 10.208], [10.399, 9.663, 6.624], [6.222, 5.468, 5.348], [3.064, 0.186, 8.869], [3.36, 5.528, 12.214], [7.186, 9.444, 6.684], [3.761, 7.53, 19.173], [3.804, 11.135, 22.783], [6.381, 10.232, 18.156], [9.081, 8.573, 18.608], [9.041, 3.488, 20.781], [7.3, 8.695, 22.737], [7.306, 11.138, 22.786], [5.552, 4.736, 22.365], [5.479, 3.301, 18.636], [7.303, 2.078, 21.26], [1.595, 2.01, 16.727], [7.335, 2.363, 19.189], [3.802, 3.442, 22.732], [0.211, 10.93, 16.536], [3.807, 7.322, 21.259], [9.054, 0.958, 20.972], [5.841, 7.529, 16.878], [3.801, 5.886, 22.791], [1.434, 7.576, 16.796], [2.047, 3.482, 20.78], [0.307, 5.882, 22.795], [9.048, 8.736, 20.78], [5.556, 0.959, 20.968], [6.105, 5.113, 18.352], [9.654, 4.427, 14.504], [6.27, 2.448, 17.05], [2.149, 3.121, 18.265], [7.334, 7.666, 19.118], [6.784, 4.485, 15.634], [5.556, 9.987, 22.358], [5.549, 3.486, 20.777], [0.814, 3.446, 15.381], [7.302, 5.887, 22.795], [9.069, 3.168, 18.613], [3.975, 3.611, 17.012], [0.297, 3.44, 22.736], [9.05, 4.737, 22.37], [5.493, 8.58, 18.616], [5.555, 6.206, 20.975], [3.758, 2.299, 19.174], [7.303, 7.326, 21.265], [3.701, 9.538, 17.66], [8.904, 7.348, 16.986], [2.057, 9.984, 22.358], [0.307, 7.32, 21.263], [7.377, 0.794, 16.757], [2.129, 10.073, 15.662], [2.063, 8.731, 20.773], [7.296, 3.444, 22.738], [3.81, 8.693, 22.731], [9.055, 6.21, 20.983], [2.045, 8.481, 18.524], [3.803, 2.073, 21.258], [5.181, 3.084, 15.475], [0.783, 9.99, 18.241], [7.055, 9.604, 15.479], [0.387, 2.486, 19.132], [0.312, 8.69, 22.73], [7.076, 7.01, 14.72], [2.055, 6.204, 20.973], [9.054, 9.989, 22.363], [8.914, 4.931, 17.807], [10.07, 7.099, 14.403], [0.305, 11.131, 22.788], [7.237, 5.88, 16.979], [1.421, 8.151, 14.869], [1.094, 4.515, 17.136], [2.052, 0.956, 20.969], [0.302, 2.072, 21.262], [2.053, 4.736, 22.365], [7.29, 1.648, 14.842], [5.556, 8.735, 20.773], [8.647, 2.475, 13.688], [9.217, 1.955, 17.002], [4.813, 1.96, 13.654], [1.604, 9.216, 13.028], [6.686, 5.24, 13.822], [5.926, 8.26, 15.191], [0.028, 6.166, 17.437], [8.725, 8.379, 15.288], [0.247, 10.788, 13.355], [5.492, 0.492, 11.41], [4.688, 0.806, 15.836], [0.49, 0.919, 9.956], [5.992, 10.908, 14.177], [2.584, 6.618, 14.411], [0.241, 7.407, 19.097], [4.291, 1.64, 12.054], [4.245, 8.828, 15.136], [0.023, 1.771, 14.618]]}, "run_times": ["melt and quench of 2 cells with the learned potential PET-MAD, 64 runs (162 atoms): 1,965 to 5,062 s each on 4 vCPUs (AMD EPYC, Intel Xeon).", "r²SCAN relaxation, 128 runs (162 atoms): 95 to 1,274 s each on 16 vCPUs (AMD EPYC, Intel Xeon).", "HSE06 single point, 3 runs (162 atoms): 422 to 584 s each on 16 vCPUs (AMD EPYC)."]}